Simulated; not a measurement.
{"formula": "SrLaMgTaO6", "space_group": "Pc", "property": "point defect", "of": {"defect": "La vacancy"}, "method": {"name": "HSE06 supercell at one k-point, with the atoms held where r²SCAN left them after a search in PBEsol, and corrected for its size", "program": "VASP 6.6.1, with our DFT code for the band gap and the permittivities, and pydefect 0.10.1 for the correction", "known_error": "This sort of defect wasn't checked systematically, but donors' levels deeper than 0.1 eV were 0.3 eV from measured ones on average, and anion vacancies' 0.5 eV; it binds localised holes less deeply than our study in r²SCAN, by up to 2 eV in the widest gaps."}, "notes": ["Charges from +3 to −3 were calculated, in a supercell of 80 atoms whose images lie 11.3 Å apart. There, at one mean-value k-point, away from Γ, VASP relaxed 61 defect structures with PBEsol, and then, with r²SCAN, the best at each charge that the defect held. A relaxation stops, often at its first step in the second functional, once it is predicted to gain under 4 meV more in the first or 8 meV in the second, and that gain is counted. One that runs out of steps may have up to 50 meV left. The size correction (after Kumagai and Oba) uses a static permittivity of 23 to 25 by axis.", "At a charge of −1 or above, the vacancy's holes can bond the anions around it in many ways. So further starting structures brought those anions together, or moved one towards the empty site. The most promising new structures, if any, were also relaxed in r²SCAN, and count where it finds them clearly lower. A still lower one isn't ruled out. Much of the conduction-band bottom lies on La, whose 4f levels r²SCAN misplaces, so the defect's levels are less sure than usual.", "Only the nearest neighbours are listed, so longer bonds may be left out.", "The remaining notes are on the crystal's structure and ground state.", "In a wide-gap oxide of Ti, V, Nb, Ta, Mo or W, the gap in r²SCAN is typically 0 to 15% below the measured edge of absorption, by our tests."], "caution": "Some of these results are doubtful; see the notes after them.", "values": {"host_band_gap_eV": 5.8, "stable_charges": [3, 2, 1, -3], "further_charges_may_be_stable": true, "transition_levels": [{"charges": "+3/+2", "above_valence_band_eV": 0.53, "below_conduction_band_eV": 5.27}, {"charges": "+2/+1", "above_valence_band_eV": 0.8, "below_conduction_band_eV": 5.0}, {"charges": "+1/-3", "above_valence_band_eV": 1.3, "below_conduction_band_eV": 4.5}]}, "structure": {"cell": {"a": 5.629, "b": 5.666, "c": 9.751, "beta": 125.24}, "sites": [["Sr", "2a", 0, 0.2248, 0], ["La", "2a", 0.4856, 0.2854, 0.4982], ["Mg", "2a", 0.2448, 0.248, 0.7501], ["Ta", "2a", 0.7448, 0.247, 0.2497], ["O", "2a", 0.0004, 0.4804, 0.7882], ["O", "2a", 0.068, 0.0427, 0.2914], ["O", "2a", 0.4407, 0.4652, 0.2169], ["O", "2a", 0.5013, 0.0345, 0.7092], ["O", "2a", 0.5651, 0.2691, 0.0067], ["O", "2a", 0.9074, 0.2355, 0.4943]], "relaxed_in": "r²SCAN", "starting_structure": "a calculated one from the Materials Project"}, "ground_state": {"method": "r²SCAN", "program": "our DFT code", "energy_above_hull_meV_per_atom": 0, "magnetic_order": "none"}, "notes_on_the_results": {"notes": ["VASP then ran HSE06 on seven of the defect's structures and on the perfect cell, with the atoms held. Those are the states that were stable in r²SCAN or might become so, and the hybrid hasn't tested any other charge. The valence-band top is the perfect cell's highest level, moved by r²SCAN's step from its k-point to the true top, and the gap of 5.8 eV is HSE06's by our DFT code. These values leave out spin–orbit coupling, which narrows the ground state's gap by 0.04 eV.", "As the Fermi level rises through the gap, the defect's charge goes from +3 to +2, then +1, then −3. (+3/+2) lies 0.53 eV above the valence-band top and 5.27 eV below the conduction-band bottom. (+2/+1) lies 0.80 eV above the valence-band top and 5.00 eV below the conduction-band bottom. (+1/−3) lies 1.30 eV above the valence-band top and 4.50 eV below the conduction-band bottom. It takes more than one electron at once (negative U), and there the charge 0 lies 0.31 eV higher, −1 lies 0.07 eV higher and −2 lies 0.10 eV higher.", "Counting from the valence-band top, the study from r²SCAN's energies, in the same gap, has (+3/+2) at 0.25 eV; (+2/+1) at 0.90 eV; (+1/−2) unsettled at 1.13 eV; (−2/−3) at 1.55 eV. That study's energy at a charge of −2 isn't plain r²SCAN's, whose self-interaction tends to spread a carrier. The trapped hole's energy is taken from its orbital, as calculated in the same structure without that carrier.", "At a charge of −3, its 8 nearest O (at first 2.41 to 2.86 Å away) move about 0.2 Å outwards. At a charge of +1, one O atom nearby moves 3.0 Å, into the empty site, and then has 2 O at 1.47 Å. At a charge of +2, with one unpaired electron and 90% of the atoms' spin on three O, one O atom nearby moves 3.0 Å, into the empty site, and then has 2 O at 1.37 Å. At a charge of +3, one O atom nearby moves 3.0 Å, into the empty site, and then has 2 O at 1.47 Å, while one other O atom moves 1.6 Å, and 5 atoms have between them formed 3 O–O bonds of 1.47 to 1.50 Å.", "At a charge of +2, HSE06 leaves a force of 1.6 eV/Å, net of any in the perfect cell, on an atom, so that state might gain up to some tenths of an eV by relaxing. With self-interaction taken out, the study in r²SCAN traps a hole 1.55 eV from the valence-band top, at a charge of −2. Methods can differ by half an eV or more on such a carrier, even on one structure.", "In the study in r²SCAN, the last hole at a charge of +3 is bound hardly more deeply, if at all, than one that traps itself in the perfect crystal, which gains 0.72 eV with its self-interaction avoided. So it may belong or pass to the host, and that charge may not be stable. In such a compound of Ta, HSE06's gap may be too wide as well as too narrow, and the levels' depths err with it."]}, "run_times": {"this_property": ["Our DFT code, r²SCAN single point (20 atoms, 36 k-points): 13 s on 4 vCPUs (Intel Xeon).", "Our DFT code, HSE06 single point with band energies (20 atoms, 24 k-points, bands at 2 k-points): 91 s on 16 vCPUs (AMD EPYC).", "Our DFT code, r²SCAN single point with band energies (20 atoms, 80 k-points, bands at 4 k-points): 25 s on 4 vCPUs (Intel Xeon).", "Our DFT code, r²SCAN DFPT Γ-point phonons, permittivity and Born charges with their ground state (20 atoms, 36 k-points, further k-points of its own for the field's response): 65 s on 16 vCPUs (AMD EPYC).", "pydefect, finite-size charge corrections, 79 runs: 2 to 6 s each on 4 vCPUs, summing to 3.0 min.", "Its runs, timed or not, include those on the perfect crystal, and the semilocal search for the defect's structures."]}}